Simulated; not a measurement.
{"property": "formation energy and charge levels of a defect in a 2D semiconductor or insulator", "host": "monolayer ZrSe₂ (1T)", "formula": "ZrSe2", "defect": "Y on a site of Se", "symbol": "Y_Se", "series": ["Atoms on a site of Se, in monolayer ZrSe₂, with what is put in changing", "Monolayers with Y on the site of an anion, with the host changing"], "method": "Plane-wave PAW DFT in our DFT code, on a free-standing monolayer that repeats only in its plane, with no symmetry and no vibrations. r²SCAN+rVV10 made 88 rough relaxations in a cell of 36 sites at one k-point, from different sites, remade bonds, random moves and net spins, and from the lowest neutral shapes among 120 relaxations in a learned potential. The search had no starts from the learned potential PET-MAD. In 3,051 other cases its starts gave a neutral form over 0.1 eV (4% of a typical gap) below the other first starts' in 1.0%, and such a form of another defect in 2.4%. That test covered only neutral states. r²SCAN+rVV10 relaxed the lowest few at each charge in the main cell of 108 sites at Γ, and HSE06, which has no dispersion here, relaxed the lowest few of those, and each charge's shape at the next. r²SCAN+rVV10 also tried HSE06's lowest. rev-vdW-DF2 relaxed only r²SCAN+rVV10's lowest, or failing that HSE06's. Each of these three functionals has its own lattice, which is held. Forces were brought under 0.025 eV/Å. The charges from −2 to +2 were tried. The screened hybrid is a single point on HSE06's structure. It is r²SCAN with a share of exact exchange that follows the sheet's calculated screening, from 7% at short range to 100% at long range. Spin–orbit coupling is only in the values that name it, which are single points with any moment along the normal. Each listed charge's lowest state in the main cell was tested by our DFT code's search for lower electronic states. A charged cell is corrected to a lone defect by our own form of the dielectric-slab correction (after Komsa and others, Phys. Rev. X 4, 031044), with r²SCAN+rVV10's static polarisabilities and the far atoms' potentials.", "lab_check_and_known_error": "This kind missed its lab check for levels, sites and ionisation energies, and passed it for the type of doping. The levels were measured by tunnelling in Mo and W dichalcogenides on substrates, while these sheets are free, and are themselves uncertain by 0.1 to 0.35 eV. With spin–orbit shifts added, HSE06's one-electron levels missed 21 measured depths by 0.30 eV on average (14% of the gap, against a mark of 10%), mostly by being shallower, and ordered 87% of clearly different pairs rightly. Its charge transition levels missed 12 by 0.29 eV (15%), the screened hybrid's by 0.27 (14%), and both ordered only 55% rightly. HSE06 had the measured type of doping in 24 of 26 cases, and the site, shape or spin in 10 of 14, some of them measured on thicker crystals, and two hosts' ionisation energies missed by 3% on average. Before doubtful measurements were set aside those were 25 of 29, 10 of 15 and, for three hosts, 6%. No formation energy was checked against a measurement. In r²SCAN+rVV10, and mostly in Mo and W dichalcogenides, a cell about twice as large moved formation energies and levels by 0.02 eV on average (under 1% of the mean energy or gap), though a shallow carrier's can move by 0.2. In that functional VASP repeated 49 formation energies to 0.02 eV on average (0.7% of their mean size), and 99 levels to under 0.01 eV (0.3% of the gap). In 59 cases from across this kind, a search with three times the starts found an HSE06 state that was over 0.1 eV lower (4% of a typical gap) at 10 of 195 charges, by up to 0.85 eV, though at none in a Mo or W dichalcogenide.", "definitions": "A defect counts as named while its guests stay near their sites and no other atom leaves its own by most of a bond. Other defects of the same atoms, such as swaps, weren't searched in full. Charge transition levels are thermodynamic, between the lowest shapes and spins found at each charge, and include the weakly screened energy of charging a sheet in vacuum. Of the band gaps, only the screened hybrid's and G₀W₀'s have that energy too, so a level just beyond another method's edge (a negative depth) can be inside a free sheet's gap. The screened hybrid's depths can be a few tenths of an eV too large, as its gap is mostly wider than G₀W₀'s and lacks spin–orbit coupling. A substrate or a dielectric would narrow the gap, and make donors and acceptors shallower. A carrier spreads over the cell if its mean weight on the outer half of the atoms is over 60% of that on all. A charge that is only such a carrier isn't counted, and a method that doesn't hold a charge has no value for its levels. A defect that is positive at mid-gap acts as a donor, and one that is negative as an acceptor, while a neutral one may still be a deep trap. There two charges are given where a level lies within 0.1 eV, and a neutral defect's spread carrier counts as given up. The screening length is 2π times the in-plane polarisability. One-electron levels are Kohn–Sham eigenvalues above that method's valence band, aligned by the far atoms with no charge correction. They're among the ten bands on either side of the last filled one, less those that spread over the cell. Without spin or spin–orbit coupling each holds two electrons. HSE06's solid reservoirs have r²SCAN+rVV10's cells, which are scaled to its own minimum unless they hold layers, chains or molecules. In a limit that is rich in one of the host's elements, the monolayer sets the other's, and no further compound is considered. A method in which the monolayer is unstable against its elements has no such limits. Heights count from the bent sheet, and nearest atoms are in Å from the defect's middle, with z along the normal. Moments are Hirshfeld's. A small v is a vacancy.", "notes": ["In HSE06 neutral Y_Se is metastable, since the neutral vacancy and a neutral adatom of Y far from it, each from its own search, are together 0.59 eV lower. No barrier between them was calculated.", "Y_Se(+2) bends or strains the whole cell, so its energy depends on the cell's size.", "Y_Se(+1) has another spin within 0.05 eV in HSE06, so its spin is undecided.", "Y_Se(0) has another spin within 0.05 eV in HSE06, so its spin is undecided.", "At the charge -2, r²SCAN+rVV10 didn't hold a further electron at the defect.", "The charge +3 wasn't tried, and may be stable too."], "host_values": {"lattice_constants_Å": {"HSE06": [3.792], "r²SCAN+rVV10": [3.793], "rev-vdW-DF2": [3.777]}, "bonds_in_HSE06_Å": {"Zr–Se": [2.69]}, "band_gap_eV": {"HSE06": 1.21, "screened hybrid": 1.82, "r²SCAN+rVV10": 0.84, "rev-vdW-DF2": 0.46, "r²SCAN+rVV10 with spin–orbit coupling": 0.69, "G₀W₀ from r²SCAN, on HSE06's structure": 1.74}, "valence_band_from_the_vacuum_eV": {"HSE06": -6.18, "screened hybrid": -6.5, "r²SCAN+rVV10": -5.99, "rev-vdW-DF2": -5.76, "r²SCAN+rVV10 with spin–orbit coupling": -5.83}, "static_screening_length_in_r²SCAN+rVV10_Å": 169.1, "carriers_trapped_by_the_perfect_sheet": {"about": "In the same cells and methods, the sheet with no defect was searched for a pair of holes or of electrons that traps itself, from joined atoms and broken bonds, and in HSE06 for a single carrier, from a few distortions. A positive depth means that they are lower trapped than in the band, and a negative one that the state is metastable. No barrier to trapping was calculated, and none of this was checked against a measurement.", "states": [{"carriers": "two holes", "structure_in_HSE06": "Of the host's atoms, these have drawn together: Se–Se from 3.79 to 2.39 Å. Of the host's atoms, these have drawn apart: Se–Zr from 2.69 to 3.69 Å (×2). The sheet bends by 0.3 Å across the cell.", "transition": "(+2/0)", "above_the_valence_band_eV": {"HSE06": -0.48, "screened hybrid": -0.25, "r²SCAN+rVV10": -0.73}}]}, "formation_energy_eV_per_formula_unit": {"HSE06": -4.71, "r²SCAN+rVV10": -4.49, "rev-vdW-DF2": -3.9}}, "formation_energy_when_neutral_eV": {"caution": "Some of these results are doubtful; see the notes after them.", "from hcp Y and solid Se (P3_121)": {"HSE06": 2.8, "r²SCAN+rVV10": 2.56, "rev-vdW-DF2": 1.9}, "on the two limits": "They are lower bounds, since a guest's own compounds with the host's elements may form first, which can raise them by several eV.", "Zr-rich, with Y from hcp Y": {"HSE06": 0.45, "r²SCAN+rVV10": 0.32, "rev-vdW-DF2": -0.05}, "Se-rich, with Y from hcp Y": {"HSE06": 2.8, "r²SCAN+rVV10": 2.56, "rev-vdW-DF2": 1.9}, "notes_on_the_results": {"caution": ["A carrier spreads over the cell, so this value depends on the cell's size. In r²SCAN+rVV10 it moves by +0.34 eV from Γ to the zone's boundary."]}}, "charge_with_the_Fermi_level_at_mid_gap": {"HSE06": "+2", "screened hybrid": "+2", "r²SCAN+rVV10": "+2 or +1", "rev-vdW-DF2": "+1"}, "charges_stable_within_the_gap": {"HSE06": [2, 1, 0], "screened hybrid": [2, 1, 0, -1]}, "charge_transition_levels": [{"transition": "(+2/+1)", "caution": "Some of these results are doubtful; see the notes after them.", "from_the_vacuum_eV": {"HSE06": -5.41, "screened hybrid": -5.44, "r²SCAN+rVV10": -5.56, "rev-vdW-DF2": -5.71, "r²SCAN+rVV10 with spin–orbit coupling": -5.56}, "above_the_valence_band_eV": {"HSE06": 0.77, "screened hybrid": 1.06, "r²SCAN+rVV10": 0.42, "rev-vdW-DF2": 0.06, "r²SCAN+rVV10 with spin–orbit coupling": 0.27}, "below_the_conduction_band_eV": {"HSE06": 0.44, "screened hybrid": 0.76, "r²SCAN+rVV10": 0.42, "rev-vdW-DF2": 0.4, "r²SCAN+rVV10 with spin–orbit coupling": 0.42}, "notes_on_the_results": {"caution": ["A carrier spreads over the cell, so this is a shallow, band-like level whose depth is mostly set by the cell's size, above all in the screened hybrid. In r²SCAN+rVV10 it moves by +0.06 eV from Γ to the zone's boundary."]}}, {"transition": "(+1/0)", "caution": "Some of these results are doubtful; see the notes after them.", "from_the_vacuum_eV": {"HSE06": -5.16, "screened hybrid": -5.18, "r²SCAN+rVV10": -5.3, "rev-vdW-DF2": -5.45, "r²SCAN+rVV10 with spin–orbit coupling": -5.29}, "above_the_valence_band_eV": {"HSE06": 1.02, "screened hybrid": 1.32, "r²SCAN+rVV10": 0.69, "rev-vdW-DF2": 0.31, "r²SCAN+rVV10 with spin–orbit coupling": 0.54}, "below_the_conduction_band_eV": {"HSE06": 0.18, "screened hybrid": 0.5, "r²SCAN+rVV10": 0.15, "rev-vdW-DF2": 0.15, "r²SCAN+rVV10 with spin–orbit coupling": 0.15}, "notes_on_the_results": {"caution": ["A carrier spreads over the cell, so this is a shallow, band-like level whose depth is mostly set by the cell's size, above all in the screened hybrid. In r²SCAN+rVV10 it moves by +0.04 eV from Γ to the zone's boundary."]}}, {"transition": "(0/-1)", "caution": "Some of these results are doubtful; see the notes after them.", "from_the_vacuum_eV": {"HSE06": -4.86, "screened hybrid": -4.86}, "above_the_valence_band_eV": {"HSE06": 1.32, "screened hybrid": 1.64}, "below_the_conduction_band_eV": {"HSE06": -0.11, "screened hybrid": 0.18}, "notes_on_the_results": {"caution": ["A carrier spreads over the cell at one of the two charges, so this value depends on the cell's size."]}}], "agreement_of_the_methods": "HSE06, r²SCAN+rVV10 and rev-vdW-DF2 agree on the sign of the formation energy from the elements, and span 0.90 eV, or 32% of the largest. HSE06, screened hybrid, r²SCAN+rVV10 and rev-vdW-DF2 disagree on its charge at mid-gap, though a level lies close to there. From the vacuum, the 4 functionals' (+2/+1) levels span 0.30 eV, or 25% of HSE06's gap. From the vacuum, the 4 functionals' (+1/0) levels span 0.29 eV, or 24% of HSE06's gap. From the vacuum, the 2 functionals' (0/-1) levels span 0.00 eV, or 0% of HSE06's gap.", "states": [{"charge": 2, "method": "HSE06", "net_spin_μB": 1, "structure": "One Y lies 0.76 Å outwards and 1.22 Å sideways from a site of Se, with 3 Se at 2.68, 2.87 and 3.09 Å and 4 Zr at 3.21, 3.54, 4.10 and 4.32 Å. The sheet bends by 0.5 Å across the cell.", "largest_moments_μB": ["Y 0.23", "Zr 0.21", "Zr 0.10", "Zr 0.07"], "Bader_charges_e": ["Y +1.40"], "one_electron_levels_in_the_gap_eV": {"HSE06": ["0.15: up, filled, 41% on Zr, 34% on Se, 25% on Y", "0.86: up, filled, 48% on Zr, 32% on Se, 20% on Y", "0.35: down, filled, 44% on Zr, 28% on Se, 28% on Y"], "r²SCAN+rVV10 with spin–orbit coupling": ["0.07: filled", "0.60: filled"]}, "charge_correction_eV": 1.93, "nearest_atoms": ["Y 0.36 -0.49 1.87", "Se 1.47 -2.78 1.01", "Se 3.02 0.39 1.22", "Se -1.93 -2.43 1.12", "Zr 1.53 1.61 -0.73", "Zr -0.34 -1.78 -1.00", "Zr -2.42 1.69 -0.62", "Se 1.40 3.56 1.16", "Se -3.93 0.54 1.24", "Se -2.19 3.62 1.19", "Zr 3.48 -1.73 -0.48"], "next_states_found": [{"higher_by_eV": {"HSE06": 0.04}, "net_spin_μB": 1, "structure": "One Y lies 0.81 Å outwards and 1.29 Å sideways from a site of Se, with 2 Se at 2.71 Å and 3 Zr at 3.36, 3.38 and 3.99 Å. From it, that site's other neighbours are 1 Zr at 4.50 Å. The sheet bends by 0.5 Å across the cell."}, {"higher_by_eV": {"HSE06": 0.36}, "net_spin_μB": 3, "structure": "One Y lies 0.71 Å outwards and 1.31 Å sideways from a site of Se, with 3 Se at 2.65, 2.85 and 3.09 Å and 3 Zr at 3.19, 3.63 and 4.01 Å. From it, that site's other neighbours are 1 Zr at 4.47 Å. The sheet bends by 0.5 Å across the cell."}]}, {"charge": 1, "method": "HSE06", "net_spin_μB": 2, "structure": "One Y lies 0.74 Å outwards and 1.23 Å sideways from a site of Se, with 3 Se at 2.68, 2.84 and 3.18 Å and 4 Zr at 3.20, 3.49, 4.04 and 4.33 Å. The sheet bends by 0.5 Å across the cell.", "largest_moments_μB": ["Y 0.26", "Zr 0.24", "Zr 0.13", "Zr 0.11", "Zr 0.11", "Zr 0.08", "Zr 0.05"], "Bader_charges_e": ["Y +1.36"], "electrons_spread_over_the_cell": 1, "one_electron_levels_in_the_gap_eV": {"HSE06": ["0.11: up, filled, 40% on Zr, 35% on Se, 25% on Y", "0.81: up, filled, 47% on Zr, 32% on Se, 21% on Y", "0.33: down, filled, 43% on Zr, 28% on Se, 28% on Y"], "r²SCAN+rVV10 with spin–orbit coupling": ["0.09: filled", "0.54: filled"]}, "charge_correction_eV": 0.57, "nearest_atoms": ["Y 0.21 0.58 1.87", "Se 1.70 2.65 1.06", "Se -1.85 2.43 1.25", "Zr -2.13 0.50 -0.71", "Se 3.13 -0.48 1.16", "Zr 1.74 0.58 -0.94", "Zr -0.22 -2.95 -0.60", "Se -3.75 -0.58 1.18", "Se 1.53 -3.69 1.26", "Se -2.01 -3.72 1.20", "Zr -0.21 3.86 -0.45"], "next_states_found": [{"higher_by_eV": {"HSE06": 0.0}, "net_spin_μB": 2, "structure": "One Y lies 0.78 Å outwards and 1.29 Å sideways from a site of Se, with 2 Se at 2.71 Å and 3 Zr at 3.33 (×2) and 3.95 Å. From it, that site's other neighbours are 1 Zr at 4.47 Å. The sheet bends by 0.4 Å across the cell."}, {"higher_by_eV": {"HSE06": 0.04}, "net_spin_μB": 0, "structure": "One Y lies 0.77 Å outwards and 1.24 Å sideways from a site of Se, with 3 Se at 2.67, 2.85 and 3.13 Å and 4 Zr at 3.22, 3.51, 4.07 and 4.37 Å. The sheet bends by 0.5 Å across the cell."}]}, {"charge": 0, "method": "HSE06", "net_spin_μB": 3, "structure": "One Y lies 0.71 Å outwards and 1.21 Å sideways from a site of Se, with 3 Se at 2.68, 2.86 and 3.15 Å and 4 Zr at 3.17, 3.48, 4.04 and 4.28 Å. The sheet bends by 0.5 Å across the cell.", "largest_moments_μB": ["Y 0.28", "Zr 0.27", "Zr 0.14", "Zr 0.14", "Zr 0.13", "Zr 0.10", "Zr 0.08"], "Bader_charges_e": ["Y +1.32"], "electrons_spread_over_the_cell": 2, "one_electron_levels_in_the_gap_eV": {"HSE06": ["0.08: up, filled, 39% on Zr, 36% on Se, 25% on Y", "0.76: up, filled, 46% on Zr, 32% on Se, 22% on Y", "0.31: down, filled, 43% on Zr, 29% on Y, 28% on Se"], "r²SCAN+rVV10 with spin–orbit coupling": ["0.09: filled", "0.47: filled"]}, "nearest_atoms": ["Y 0.22 0.56 1.84", "Se 1.70 2.66 1.06", "Se -1.86 2.43 1.25", "Se 3.12 -0.46 1.16", "Zr -2.14 0.51 -0.72", "Zr 1.74 0.59 -0.95", "Zr -0.23 -2.93 -0.57", "Se -3.76 -0.56 1.18", "Se 1.52 -3.68 1.27", "Se -2.02 -3.71 1.22", "Zr -0.21 3.87 -0.44"], "next_states_found": [{"higher_by_eV": {"HSE06": 0.0}, "net_spin_μB": 3, "structure": "One Y lies 0.74 Å outwards and 1.25 Å sideways from a site of Se, with 2 Se at 2.71 Å and 3 Zr at 3.31 (×2) and 3.94 Å. From it, that site's other neighbours are 1 Zr at 4.41 Å. The sheet bends by 0.4 Å across the cell."}, {"higher_by_eV": {"HSE06": 0.02}, "net_spin_μB": 1, "structure": "One Y lies 0.76 Å outwards and 1.28 Å sideways from a site of Se, with 2 Se at 2.71 Å and 3 Zr at 3.29 (×2) and 3.91 Å. From it, that site's other neighbours are 1 Zr at 4.44 Å. The sheet bends by 0.4 Å across the cell."}]}, {"charge": -1, "method": "HSE06", "net_spin_μB": 0, "structure": "One Y lies 0.78 Å outwards and 1.32 Å sideways from a site of Se, with 2 Se at 2.70 Å and 3 Zr at 3.29 (×2) and 3.86 Å. From it, that site's other neighbours are 1 Zr at 4.49 Å. The sheet bends by 0.4 Å across the cell.", "Bader_charges_e": ["Y +1.28"], "one_electron_levels_in_the_gap_eV": {"HSE06": ["0.19: filled, 44% on Zr, 28% on Se, 28% on Y", "0.96: filled, 56% on Zr, 31% on Se, 13% on Y", "1.01: filled, 60% on Zr, 35% on Se, 5% on Y"]}, "charge_correction_eV": 0.23, "nearest_atoms": ["Y -0.01 0.66 2.01", "Se -1.83 2.51 1.31", "Se 1.84 2.51 1.32", "Zr 1.91 0.52 -0.66", "Zr -1.89 0.52 -0.67", "Zr 0.01 -3.06 -0.50", "Se -3.50 -0.61 1.25", "Se 3.52 -0.61 1.25", "Se -1.78 -3.81 1.30", "Se 1.79 -3.81 1.30", "Zr 0.00 3.73 -0.34", "Se 1.89 -1.80 -1.93", "Se -1.88 -1.80 -1.93"]}], "lowest_neutral_shapes_of_the_search": [{"method": "r²SCAN+rVV10, roughly, in the small cell", "above_the_lowest_eV": 0.0, "net_spin_μB": 1, "structure": "One Y lies 0.68 Å outwards and 1.08 Å sideways from a site of Se, with 3 Se at 2.80 (×2) and 3.69 Å and 4 Zr at 3.18, 3.28 and 4.04 (×2) Å. The sheet bends by 0.2 Å across the cell."}, {"method": "r²SCAN+rVV10, roughly, in the small cell", "above_the_lowest_eV": 0.01, "net_spin_μB": 1, "structure": "One Y lies 0.75 Å outwards and 1.23 Å sideways from a site of Se, with 2 Se at 2.73 and 2.76 Å and 4 Zr at 3.25, 3.30, 3.91 and 4.31 Å."}, {"method": "r²SCAN+rVV10, roughly, in the small cell", "above_the_lowest_eV": 0.02, "net_spin_μB": 1, "structure": "One Y lies 0.74 Å outwards and 1.22 Å sideways from a site of Se, with 3 Se at 2.68, 2.94 and 3.10 Å and 4 Zr at 3.19, 3.51, 4.05 and 4.23 Å. The sheet bends by 0.2 Å across the cell."}, {"method": "r²SCAN+rVV10, roughly, in the small cell", "above_the_lowest_eV": 0.19, "net_spin_μB": 1, "structure": "One Y lies 0.23 Å outwards and 1.27 Å sideways from a site of Se, with 3 Se at 2.72, 2.75 and 3.06 Å and 4 Zr at 3.18, 3.20, 3.59 and 4.07 Å."}], "run_times": ["r²SCAN+rVV10 single point in our DFT code (36 atoms): 15 s on 4 vCPUs (AMD EPYC).", "r²SCAN+rVV10 rough relaxations of the search, up to eight in turn, in our DFT code, 18 runs (36 atoms): 64 to 5,326 s each on 4 vCPUs (AMD EPYC 9755).", "relaxations with a learned potential, and not DFT (36 atoms): 10 s on one shared H100.", "r²SCAN+rVV10 single point in our DFT code, 5 runs (108 atoms): 42 to 475 s each on 16 vCPUs (AMD EPYC, AMD EPYC 9755).", "r²SCAN+rVV10 relaxation in our DFT code, 20 runs (108 atoms): 224 to 1,702 s each on 16 vCPUs (AMD EPYC 9755).", "HSE06 single point in our DFT code (108 atoms): 16 s on one H200.", "HSE06 relaxation in our DFT code, 13 runs (108 atoms): 15 to 37 s each on one H100.", "HSE06 search for a lower electronic state in our DFT code, 8 runs (108 atoms): 42 to 207 s each on one H100.", "r²SCAN+rVV10 search for a lower electronic state in our DFT code, 6 runs (108 atoms): 740 to 3,149 s each on 16 vCPUs (AMD EPYC 9755).", "screened hybrid single point in our DFT code (108 atoms): 32 s on one H200.", "screened hybrid single point with a search for a lower electronic state in our DFT code, 4 runs (108 atoms): 75 to 196 s each on one H100.", "rev-vdW-DF2 single point in our DFT code (108 atoms): 57 s on 16 vCPUs (AMD EPYC).", "rev-vdW-DF2 relaxation with a search for a lower electronic state in our DFT code, 4 runs (108 atoms): 343 to 551 s each on 16 vCPUs (AMD EPYC 9755).", "r²SCAN+rVV10 spin–orbit single point in our DFT code (108 atoms): 15 s on one H200.", "r²SCAN+rVV10 spin–orbit single point with a search for a lower electronic state in our DFT code, 3 runs (108 atoms): 64 to 65 s each on one H100."]}